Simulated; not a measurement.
{"formula": "PdNpBr6", "space_group": "C2/m", "property": "magnetic ground state among collinear orders", "method": {"name": "r²SCAN+rVV10", "program": "dft", "known_error": "On compounds of Ce, Yb and the actinides in our tests, it told rightly whether a magnet has a net moment or is an antiferromagnet in 29 of 41, and gave moments to 30 of 43 that have no magnetic order."}, "notes": ["The moments are spins alone, and a site's is that within a sphere whose radius is about 0.4 of its atom's shortest bond.", "A label such as Br1 counts that element's sites, in the structure's order.", "The values with spin–orbit coupling rest on a further run, with no atom moved and the spins started along c. All the others leave it out. A small change in an actinide's spin doesn't show that the coupling matters little.", "A partly filled 5f shell has several states in r²SCAN, and a calculation can end in one that is up to 0.1 eV per atom above the lowest, with another gap and another ranking of the magnetic orders.", "The moments on neptunium are the spins alone, without the orbital moment, which opposes the spin and is usually as large or larger. The real moments on neptunium, and their order, may be quite different, or they may vanish.", "r²SCAN puts the filled 5f levels of neptunium too high and the empty ones too low, so the real gap may be much wider than r²SCAN's, as it was by 1.5 to 2 eV in our tests of three dioxides."], "caution": "Some of these results are doubtful; see the notes after them.", "structure": {"cell": {"a": 6.981, "b": 11.13, "c": 7.602, "beta": 122.19}, "sites": [["Pd", "2a", 0, 0, 0], ["Np", "2c", 0, 0, 0.5], ["Br", "4i", 0.4527, 0, 0.7295], ["Br", "8j", -0.0114, 0.1648, 0.7753]], "relaxed_in": "r²SCAN+rVV10", "starting_structure": "a calculated one from the Alexandria database"}, "values": {"magnetic_order": "antiferromagnetic", "kind_of_order_is_decided_in_this_method": true, "net_moment_μB_per_formula_unit": 0.0, "site_moments_μB": {"Np": [2.96, -2.96], "Br1": [0.06, -0.06]}, "with_spin_orbit": {"sizes_of_spin_moments_μB": {"Np": 2.8}}, "without_it_on_the_same_k_points": {"sizes_of_spin_moments_μB": {"Np": 2.96}}, "list_of_orders": [{"order": "the ground state's order (spins opposed in none of the Np–Np pairs at 6.57 Å and all at 7.07 Å)", "energy_meV_per_magnetic_atom": -3.0}, {"order": "spins opposed in all of the Np–Np pairs at 6.57 Å and all at 7.07 Å", "energy_meV_per_magnetic_atom": -2.5}, {"order": "spins opposed in half of the Np–Np pairs at 6.57 Å and none at 7.07 Å", "energy_meV_per_magnetic_atom": -2.3}, {"order": "spins opposed in half of the Np–Np pairs at 6.57 Å and all at 7.07 Å", "energy_meV_per_magnetic_atom": -0.4}, {"order": "parallel spins", "energy_meV_per_magnetic_atom": 0}]}, "ground_state": {"method": "r²SCAN+rVV10", "program": "dft", "energy_above_hull_meV_per_atom": 22}, "notes_on_the_results": {"notes": ["By their coarse meshes of k-points, the list's energies can be several meV off.", "Spins are parallel out to 6.98 Å, and opposed in all of the Np–Np pairs at 7.07 Å and in all at 7.60 Å. The spins form alternating (001) layers, 6.4 Å apart. With its spins parallel, the net moment is 3.00 μB per formula unit, which counts the spin outside the spheres too.", "This is the lowest state found from 11 collinear starts. The list's distances and energies, per Np, are from rougher runs with fewer k-points, on the structure relaxed from parallel spins. With the full k-points, and relaxed only where that promised a gain, this state lies 2.2 meV per Np below parallel spins. Relaxing this order promised next to no gain, so its structure is the one to which the parallel start relaxed. The list leaves out further states, from −0.3 up."]}}